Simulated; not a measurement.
{"formula": "CsRbCdCl4", "space_group": "I4mm", "property": "band gap", "method": {"name": "HSE06, without phonons or spin–orbit coupling, but for the values that name the coupling", "program": "dft"}, "notes": ["Coordinates of k are in the reciprocal axes of the conventional cell."], "structure": {"cell": {"a": 5.2, "c": 16.507}, "sites": [["Cs", "2a", 0, 0, 0], ["Rb", "2a", 0, 0, 0.2811], ["Cd", "2a", 0, 0, 0.6405], ["Cl", "2a", 0, 0, 0.4825], ["Cl", "2a", 0, 0, 0.798], ["Cl", "4b", 0, 0.5, 0.1452]], "relaxed_in": "r²SCAN+rVV10", "starting_structure": "a calculated one from the Alexandria database"}, "values": {"band_gap_eV": 4.56, "gap_type": "indirect", "valence_top_at": "zone-boundary point k = (0.5, 0.5, 0.5)", "conduction_bottom_at": "Γ", "least_direct_gap_eV": 5.05, "least_direct_gap_at": "Γ", "band_gap_with_spin_orbit_eV": 4.56}, "ground_state": {"method": "r²SCAN+rVV10", "program": "dft", "energy_above_hull_meV_per_atom": 14, "band_gap_eV": 3.83, "magnetic_order": "none"}, "notes_on_the_results": {"notes": ["Spin–orbit coupling doesn't change the gap in r²SCAN on this structure, and so is taken not to change HSE06's."], "on_the_method": {"known_error": "In our tests on ten ionic halides to which it gave 4 to 6 eV, HSE06 was 1.1 to 2.6 eV narrower than the measured band gap."}}, "run_times": {"this_property": ["HSE06 single point with band energies (7 atoms, 32 k-points, bands at 3 k-points): 8 s on 16 vCPUs (AMD EPYC).", "r²SCAN single point, 2 runs (7 atoms): 5 s (36 k-points) and 8 s (200 k-points) on 4 vCPUs (AMD EPYC).", "r²SCAN single point with band energies, 2 runs (7 atoms, 36 k-points): 7 s (bands at 19 k-points) and 9 s (bands at 50 k-points) on 4 vCPUs (AMD EPYC).", "r²SCAN+SOC single point with band energies (7 atoms, 36 k-points, with a search for the band edges over many further k-points): 20 s on 16 vCPUs (Intel Xeon).", "Together these used 9.4 vCPU-minutes.", "Of these, the runs added for a study of the band edges with spin–orbit coupling (methods run: r²SCAN, r²SCAN+SOC) used 7.3 vCPU-minutes.", "A calculation may also rest on runs that weren't added for it."]}}